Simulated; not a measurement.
{"formula": "Y2Rh2Ir3B4", "space_group": "Fmmm", "property": "Mössbauer parameters", "of": {"nucleus": "193Ir"}, "method": {"name": "r²SCAN", "program": "dft", "known_error": "These runs use's own PAW data, which differ from the ground state's."}, "notes": ["Spin–orbit coupling is left out, which can move the gradients at and beside Ir. In our tests it moved some heavy elements' by next to nothing, and Bi's in Bi₂Se₃ by over half.", "Where the asymmetry is near 1, the signs and Vzz's axis say little."], "structure": {"cell": {"a": 5.466, "b": 9.699, "c": 11.32}, "sites": [["Y", "8i", 0, 0, 0.3592], ["Rh", "8f", 0.25, 0.25, 0.25], ["Ir", "4a", 0, 0, 0], ["Ir", "8e", 0.25, 0.25, 0], ["B", "16m", 0, 0.1571, 0.1325]], "relaxed_in": "r²SCAN", "starting_structure": "a calculated one from the Open Quantum Materials Database"}, "values": {"sites": {"Ir1": {"isomer_shift_mm_per_s": 0.45, "quadrupole_splitting_mm_per_s": 2.52, "Vzz_1e21_V_per_m2": 14.8, "asymmetry": 0.82, "Vzz_axis": "along a"}, "Ir2": {"isomer_shift_mm_per_s": -0.37, "quadrupole_splitting_mm_per_s": -1.73, "Vzz_1e21_V_per_m2": -10.3, "asymmetry": 0.75, "Vzz_axis": "along a"}}, "mean_isomer_shift_mm_per_s": -0.1}, "ground_state": {"method": "r²SCAN", "program": "dft", "energy_above_hull_meV_per_atom": 51, "magnetic_order": "none"}, "notes_on_the_results": {"notes": ["The parameters are for atoms at rest. Velocities are for the γ ray of 73 keV. The splitting has the sign of eQVzz, for the ground level's tabulated quadrupole moment Q of +751 mb (Stone, IAEA, INDC(NDS)-0833, 2021). A site's number counts its element's sites in the structure's order.", "By Löwdin's projections in the DFT code, Ir1's d orbitals hold 7.84 electrons, and dxy + dx²−y² − (dxz + dyz)/2 − dz² is −0.26, with z along the axis of Vzz; Ir2's d orbitals hold 7.86 electrons, and dxy + dx²−y² − (dxz + dyz)/2 − dz² is +0.06, with z along the axis of Vzz. These counts move charge from anions to cations, so they compare only between sites with like neighbours, and to about 0.03 electron. A positive imbalance makes Vzz more positive, but uneven p orbitals, which aren't counted, often outweigh it.", "The isomer shift is against Ir metal, from the density at the nucleus by a straight line that is fitted to the measured shifts of 7 sites. So few sites make the known error itself unsure, and five of them are complex ions, which we calculated in salts of our own choice.", "The remaining notes are on the crystal's structure and ground state.", "The crystal lies 51 meV per atom above another structure of this formula, one from OQMD in space group Fmmm too but with its atoms arranged differently."]}, "run_times": {"this_property": ["r²SCAN single point with electric field gradients (11 atoms, 1,372 k-points): 1.7 min on 4 vCPUs (Intel Xeon).", "r²SCAN single point with electric field gradients on a coarser k-mesh as a check (11 atoms, 9×9×9 k-mesh): 58 s on 4 vCPUs (Intel Xeon).", "r²SCAN single point (11 atoms, 9×9×9 k-mesh): 7 s on 16 vCPUs (AMD EPYC).", "Together these used 12 vCPU-minutes."]}}